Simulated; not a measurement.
{"formula": "YAu3Al7", "space_group": "R-3c", "property": "orbital make-up of the electronic states", "method": {"name": "r²SCAN, with Löwdin's projections of the states", "program": "our DFT code", "known_error": "In our tests on 61 crystals, our DFT code and VASP agreed within 0.05 eV on a centre and 1 point on a share nine times in ten, but another choice of orbitals often changes a share by 10 to 60% of itself, and typically moves a centre by 0.1 eV, or by 0.3 for an early metal's d and 0.7 for a metal's p."}, "notes": ["Our DFT code projects the states on free atoms' orbitals, made orthogonal by Löwdin's method, and our own script averages over energy, so counts and shares are approximate.", "A shell's centre is the mean energy of the middle 80% of its filled states, over all its element's atoms, and its marks are the means around their 10% and 90% points. Its count includes its share of the bonds, so a formally empty shell has one too.", "Energies are from the Fermi level, and states are counted down to −12 eV, or −17 for Y 4d and Al 3p. A shell may have gaps between its marks, so its centre is a mean and needn't be a level. Weight in a distant band can pull a mark far out, and the centre too.", "Densities of states are of both spins, and are converged to about 5%, except beside narrow peaks and in dips. Those at the Fermi level are averaged over about 0.1 eV, so beside a steep edge they take in its tail.", "The rest of the states lies in shells that aren't named, such as most elements' outer s, or in no orbital, as between the atoms. Most metals' empty p shells aren't projected on, so their neighbours' counts and shares take in part of that weight.", "The d shell of Y is wide enough to take in part of the neighbours' states, so its weight in the filled states and at the Fermi level can be too high.", "These states are calculated without spin–orbit coupling, which would split Au 5d."], "values": {"filled_shells": {"Y 4d": {"electrons_per_atom": 2.2, "centre_eV": -2.47, "lower_mark_eV": -6.9, "upper_mark_eV": -0.4}, "Au 5d": {"electrons_per_atom": 9.5, "centre_eV": -6.15, "lower_mark_eV": -7.1, "upper_mark_eV": -4.8}, "Al 3p": {"electrons_per_atom": 2.3, "centre_eV": -3.84, "lower_mark_eV": -8.3, "upper_mark_eV": -0.8}}, "states_at_the_fermi_level_per_eV_per_atom": 0.18, "mean_states_per_eV_per_atom_in_ranges_from_the_fermi_level": {"−1.5 to 0 eV": 0.39, "−0.3 to 0 eV": 0.22, "0 to 0.3 eV": 0.15, "0 to 1.5 eV": 0.23}, "shares_at_the_fermi_level_percent": {"Al 3p": 55, "Y 4d": 14, "Au 5d": 5, "the rest": 25}, "states_at_the_fermi_level_per_eV_per_atom_of_its_element": {"Y 4d": 0.28, "Au 5d": 0.035, "Al 3p": 0.16}}, "structure": {"cell": {"a": 8.054, "c": 20.966}, "sites": [["Y", "6b", 0, 0, 0], ["Au", "18e", 0.3251, 0, 0.25], ["Al", "6a", 0, 0, 0.25], ["Al", "36f", 0.0099, 0.2049, 0.1372]], "relaxed_in": "r²SCAN", "starting_structure": "a calculated one from the Alexandria database"}, "ground_state": {"method": "r²SCAN", "program": "our DFT code", "energy_above_hull_meV_per_atom": 0, "magnetic_order": "none"}, "notes_on_the_results": {"notes": ["Within 1.5 eV of the Fermi level the density of states, per eV and atom and averaged over about 0.1 eV, is highest (0.51) at −0.70 eV. Within 1.5 eV of the Fermi level it is lowest (0.060) at +0.65 eV."]}, "run_times": {"this_property": ["Our DFT code, r²SCAN single point with density of states (22 atoms, 6×6×6 k-mesh, 10×10×10 k-mesh for the density of states): 39 s on 16 vCPUs (AMD EPYC)."]}}